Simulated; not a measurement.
{"formula": "Mg3Si2", "space_group": "P4_32_12", "property": "orbital make-up of the electronic states", "method": {"name": "r²SCAN, with Löwdin's projections of the states", "program": "our DFT code", "known_error": "In our tests on 61 crystals, our DFT code and VASP agreed within 0.05 eV on a centre and 1 point on a share nine times in ten, but another choice of orbitals often changes a share by 10 to 60% of itself, and typically moves a centre by 0.1 eV, or by 0.3 for an early metal's d and 0.7 for a metal's p."}, "notes": ["Our DFT code projects the states on free atoms' orbitals, made orthogonal by Löwdin's method, and our own script averages over energy, so counts and shares are approximate.", "A shell's centre is the mean energy of the middle 80% of its filled states, over all its element's atoms, and its marks are the means around their 10% and 90% points. Its count includes its share of the bonds, so a formally empty shell has one too.", "Energies are from the Fermi level, and states are counted down to −17 eV. A shell may have gaps between its marks, so its centre is a mean and needn't be a level. Weight in a distant band can pull a mark far out, and the centre too.", "Densities of states are of both spins, and are converged to about 5%, except beside narrow peaks and in dips. Those at the Fermi level are averaged over about 0.1 eV, so beside a steep edge they take in its tail."], "caution": "Some of these results are doubtful; see the notes after them.", "structure": {"cell": {"a": 5.248, "c": 13.605}, "sites": [["Mg", "4a", 0.1299, 0.1299, 0], ["Mg", "8b", 0.0938, 0.3779, 0.3845], ["Si", "8b", 0.0995, 0.1683, 0.8003]], "relaxed_in": "r²SCAN", "starting_structure": "a guess, made by putting other elements into a known structure and scaling its cell"}, "values": {"filled_shells": {"Si 3p": {"electrons_per_atom": 3.9, "centre_eV": -3.24, "lower_mark_eV": -6.5, "upper_mark_eV": -0.8}}, "states_at_the_fermi_level_per_eV_per_atom": 0.26, "mean_states_per_eV_per_atom_in_ranges_from_the_fermi_level": {"−1.5 to 0 eV": 0.31, "−0.3 to 0 eV": 0.19, "0 to 0.3 eV": 0.32, "0 to 1.5 eV": 0.35}, "shares_at_the_fermi_level_percent": {"Si 3p": 47, "the rest": 53}, "states_at_the_fermi_level_per_eV_per_atom_of_its_element": {"Si 3p": 0.3}}, "ground_state": {"method": "r²SCAN", "program": "our DFT code", "energy_above_hull_meV_per_atom": 175, "magnetic_order": "none"}, "notes_on_the_results": {"notes": ["Within 1.5 eV of the Fermi level the density of states, per eV and atom and averaged over about 0.1 eV, is highest (0.44) at +0.60 eV. Within 1.5 eV of the Fermi level it is lowest (0.17) at −0.20 eV.", "The rest of the states lies in shells that aren't named, such as most elements' outer s, or in no orbital, as between the atoms. At the Fermi level it is so large that the named shells are a poor description. Most metals' empty p shells aren't projected on, so their neighbours' counts and shares take in part of that weight.", "The remaining notes are on the crystal's structure and ground state.", "Another structure of this formula, one from the Materials Project in space group C2/c, lies 27 meV per atom below the crystal."]}, "run_times": {"this_property": ["Our DFT code, r²SCAN single point with density of states (20 atoms, 147 k-points, 845-point k-mesh for the density of states): 36 s on 16 vCPUs (AMD EPYC)."]}}